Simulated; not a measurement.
{"formula": "RbSnSb", "space_group": "R3m", "property": "relaxed structure and formation energy", "method": {"name": "r²SCAN+rVV10", "program": "dft"}, "notes": ["A learned potential took the relaxation's first steps, and DFT finished it. No distortion of lower symmetry was looked for, except any that an order of spins or orbitals brings, so the crystal may be unstable against one.", "The values with spin–orbit coupling rest on a further run, with no atom moved. All the others leave it out.", "The hull is built from a list of measured and predicted phases of these elements, in the same method. Most of those were relaxed by a learned potential and then loosely by DFT, which in a few left the potential's cell as it was.", "The formation energy is relative to bcc Rb, grey Sn and rhombohedral Sb.", "Without spin–orbit coupling, a narrow gap in r²SCAN+rVV10 of a compound of Sb, Te, Hg or Tl can be too wide as well as too narrow.", "With spin–orbit coupling a gap in r²SCAN+rVV10 is usually too narrow, so it needn't be nearer the real one than the gap without."], "caution": "Some of these results are doubtful; see the notes after them.", "values": {"formation_energy_eV_per_atom": -0.427, "energy_above_hull_meV_per_atom": 0, "cohesive_energy_eV_per_atom": 2.79, "band_gap_eV": 0.65, "gap_is_direct": true, "least_direct_gap_eV": 0.65, "density_g_per_cm3": 4.7, "volume_Å3_per_atom": 38.35, "magnetic_order": "none", "formation_energy_with_spin_orbit_eV_per_atom": -0.426, "band_gap_with_spin_orbit_eV": 0.53, "least_direct_gap_with_spin_orbit_eV": 0.55, "dimensions_of_bonding": 3, "is_polar": true, "nearest_neighbours_Å": {"Sn–Sb": 2.91, "Rb–Sb": 3.7}, "neighbours": {"Rb": "3 Sb at 3.70 Å, 4 Sn (3 at 3.75 and 1 at 4.12 Å) and 6 Rb at 4.39 Å [1 more Sb at 4.18 Å]", "Sn": "3 Sb at 2.91 Å and 3 Rb at 3.75 Å [1 more Rb at 4.12 Å]", "Sb": "3 Sn at 2.91 Å and 3 Rb at 3.70 Å [1 more Rb at 4.18 Å]"}, "lowest_mixture_of_other_formulas": [{"formula": "Rb2SnSb2", "space_group": "Ibam", "share_of_atoms": 0.737, "formation_energy_eV_per_atom": -0.465, "structure_is_by_analogy": true}, {"formula": "Rb4Sn23", "space_group": "Pm-3n", "share_of_atoms": 0.173, "formation_energy_eV_per_atom": -0.159, "structure_is_by_analogy": true}, {"formula": "RbSn3Sb3", "space_group": "Pnma", "share_of_atoms": 0.09, "formation_energy_eV_per_atom": -0.229, "structure_is_by_analogy": true}], "energy_above_that_mixture_meV_per_atom": -36}, "structure": {"cell": {"a": 4.394, "c": 20.647}, "sites": [["Rb", "3a", 0, 0, 0], ["Sn", "3a", 0, 0, 0.1996], ["Sb", "3a", 0, 0, 0.7974]], "relaxed_in": "r²SCAN+rVV10", "before_relaxation": {"source": "a calculated one from the Alexandria database", "space_group": "R3m", "cell": {"a": 4.465, "c": 20.944}, "sites": [["Rb", "3a", 0, 0, 0], ["Sn", "3a", 0, 0, 0.1991], ["Sb", "3a", 0, 0, 0.7972]]}}, "notes_on_the_results": {"notes": ["With a gap as narrow as this crystal's, r²SCAN+rVV10 can put the wrong valley lowest, as it does in Ge.", "Another structure of this formula, one built by analogy with a form of KSnSb, in space group P6_3mc, lies 3 meV per atom below the crystal, which counts as a tie, and has nearly the same volume.", "No moments survive from a start with parallel spins.", "The band gap is direct, at the zone-boundary point k = (0, 0, 1.5). Here k is in the reciprocal axes of the conventional cell."], "on_the_method": {"known_error": "On compounds with a large volume per atom in our tests, it missed measured formation enthalpies by 0.06 eV per atom and volumes by 1.7% on average. Its competing phases and elements may have used any of our builds. Put on one zero, their energies agreed within 0.13 meV per atom in nine of ten, but about one magnetic run in fifty ended in another state."}}, "run_times": {"relaxation_and_ground_state": ["The learned potential PET-MAD, first guess at the structure, which DFT may not use (3 atoms): 15 s on 4 vCPUs (AMD EPYC).", "r²SCAN+rVV10 single point, 2 runs (3 atoms, 108 k-points): 6 s and 16 s (spin-polarised) on 4 vCPUs (Intel Xeon).", "r²SCAN+rVV10 relaxation, 2 runs (3 atoms): 16 s (196 k-points, 7 steps) and 19 s (392 k-points, 5 steps) on 4 vCPUs (Intel Xeon).", "r²SCAN+rVV10 single point with band energies, 3 runs (3 atoms, 196 k-points): from 10 s (bands at 29 k-points) to 14 s (bands at 150 k-points) on 4 vCPUs (Intel Xeon), summing to 36 s.", "r²SCAN+rVV10+SOC single point with band energies (3 atoms, 108 k-points, bands at 10 k-points): 13 s on 4 vCPUs (Intel Xeon).", "r²SCAN+rVV10+SOC single point with band energies (3 atoms, 108 k-points, with a search for the band edges over many further k-points): 17 s on 16 vCPUs (Intel Xeon).", "Together these used 13 vCPU-minutes."]}}